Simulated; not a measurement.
{"series": "Binding of L, with a charge of −1, to give Ce(III) with 3 × L, at a net charge of 0", "what_changes": "the ligand L", "about": "These values are gathered from the members' own records, and the series may have further members that aren't given here. A pair of members is compared in the methods that have both. The methods disagree on it if two put it in opposite orders, each by more than any stated margin, and it's otherwise too close to tell if one is within that margin. Signs are counted likewise. A percentage is null where the mean size is within the margin. Agreement between methods doesn't show that they're right.", "quantities": [{"quantity": "log₁₀ K of binding, with 12 outer waters", "methods_and_checks": ["Single points in def2-TZVPD and SMD water, with any CCSD(T) in a local approximation (DLPNO) and near its basis limit, on B3LYP-D4's structures and vibrations of the lowest forms that a learned potential proposed, at 25 °C. Any CCSD(T) has ωB97M-V's outer waters. All methods share their arrangements, which scatter by about 6 kJ/mol a solute, so small differences between members may be chance. Against 553 binding constants that were measured, or follow from measured constants, ωB97M-V's values with 12 outer waters were 2.5 powers of ten off on average (50% of their mean size), with a mean error of +1.8. The other methods' average misses were: PBE0-D3(BJ) 3.3, r²SCAN-D4 2.9, CCSD(T) 2.5 (on 131). Between like-charged cases that differ only in the ion or the ligand, the 2741 changes were off by 67% of their measured mean size, and 92% of the 1754 of a power of ten or more had the right sign. Within one oxidation state, the 2708 changes were off by 67% of their measured mean size, and 92% of the 1736 of a power of ten or more had the right sign. The check of ωB97M-V, whose marks were 2 powers of ten, 50% and 85%, was missed."], "members": [{"member": "acetate, as C₂H₃O₂⁻", "note": "[Ce(C₂H₃O₂)₂(H₂O)₆]⁺ + C₂H₃O₂⁻ ⇌ [Ce(C₂H₃O₂)₃(H₂O)₄] + 2 H₂O.", "ωB97M-V": 0.9, "PBE0-D3(BJ)": 0.4, "r²SCAN-D4": 1.0}, {"member": "fluoride, as F⁻", "note": "[CeF₂(H₂O)₆]⁺ + F⁻ ⇌ [CeF₃(H₂O)₄] + 2 H₂O.", "ωB97M-V": -2.2, "PBE0-D3(BJ)": 0.9, "r²SCAN-D4": -1.0}, {"member": "glycinate, as C₂H₄NO₂⁻", "note": "[Ce(C₂H₄NO₂)₂(H₂O)₅]⁺ + C₂H₄NO₂⁻ ⇌ [Ce(C₂H₄NO₂)₃(H₂O)₃] + 2 H₂O.", "ωB97M-V": 0.3, "PBE0-D3(BJ)": 0.5, "r²SCAN-D4": -0.5}, {"member": "peroxide, as HO₂⁻", "note": "[Ce(HO₂)₂(H₂O)₅]⁺ + HO₂⁻ ⇌ [Ce(HO₂)₃(H₂O)₃] + 2 H₂O.", "ωB97M-V": 3.9, "PBE0-D3(BJ)": 5.4, "r²SCAN-D4": 5.0}], "agreement": {"margin": 0.5, "all methods": {"on_each_member's_sign": {"agree": 1, "disagree": 1, "too_close_to_tell": 2}, "on_each_pair's_order": {"agree": 3, "disagree": 0, "too_close_to_tell": 3}}, "PBE0-D3(BJ) against ωB97M-V": {"on_each_member's_sign": {"agree": 1, "disagree": 1, "too_close_to_tell": 2}, "on_each_pair's_order": {"agree": 3, "disagree": 0, "too_close_to_tell": 3}, "mean_difference": 1.08, "mean_absolute_difference_as_percent_of_the_mean_size": 72.6, "mean_absolute_difference_in_changes_between_members_as_percent_of_their_mean_size": 64.0}, "r²SCAN-D4 against ωB97M-V": {"on_each_member's_sign": {"agree": 3, "disagree": 0, "too_close_to_tell": 1}, "on_each_pair's_order": {"agree": 5, "disagree": 0, "too_close_to_tell": 1}, "mean_difference": 0.4, "mean_absolute_difference_as_percent_of_the_mean_size": 43.8, "mean_absolute_difference_in_changes_between_members_as_percent_of_their_mean_size": 37.0}}}, {"quantity": "log₁₀ K of binding, with no outer waters", "methods_and_checks": ["Single points in def2-TZVPD and SMD water, with any CCSD(T) in a local approximation (DLPNO) and near its basis limit, on B3LYP-D4's structures and vibrations of the lowest forms that a learned potential proposed, at 25 °C. Each species' form was chosen by ωB97M-V, allowing for outer waters, and so needn't be its lowest without them, or in another method. Against 553 binding constants that were measured, or follow from measured constants, ωB97M-V's values with no outer waters were 9.3 powers of ten off on average (185% of their mean size), with a mean error of +9.3. The other methods' average misses were: PBE0-D3(BJ) 10.0, r²SCAN-D4 10.1, LC-ωPBE-D3(BJ) 10.4, CCSD(T) 9.1 (on 188). Between like-charged cases that differ only in the ion or the ligand, the 2741 changes were off by 121% of their measured mean size, and 93% of the 1754 of a power of ten or more had the right sign. Within one oxidation state, the 2708 changes were off by 120% of their measured mean size, and 93% of the 1736 of a power of ten or more had the right sign. The check of ωB97M-V, whose marks were 2 powers of ten, 50% and 85%, was missed."], "members": [{"member": "acetate, as C₂H₃O₂⁻", "note": "[Ce(C₂H₃O₂)₂(H₂O)₆]⁺ + C₂H₃O₂⁻ ⇌ [Ce(C₂H₃O₂)₃(H₂O)₄] + 2 H₂O.", "ωB97M-V": 5.1, "PBE0-D3(BJ)": 5.0, "r²SCAN-D4": 5.6, "LC-ωPBE-D3(BJ)": 5.4}, {"member": "fluoride, as F⁻", "note": "[CeF₂(H₂O)₆]⁺ + F⁻ ⇌ [CeF₃(H₂O)₄] + 2 H₂O.", "ωB97M-V": 12.6, "PBE0-D3(BJ)": 13.8, "r²SCAN-D4": 14.2, "LC-ωPBE-D3(BJ)": 13.0}, {"member": "glycinate, as C₂H₄NO₂⁻", "note": "[Ce(C₂H₄NO₂)₂(H₂O)₅]⁺ + C₂H₄NO₂⁻ ⇌ [Ce(C₂H₄NO₂)₃(H₂O)₃] + 2 H₂O.", "ωB97M-V": 7.4, "PBE0-D3(BJ)": 7.7, "r²SCAN-D4": 7.9, "LC-ωPBE-D3(BJ)": 8.2}, {"member": "peroxide, as HO₂⁻", "note": "[Ce(HO₂)₂(H₂O)₅]⁺ + HO₂⁻ ⇌ [Ce(HO₂)₃(H₂O)₃] + 2 H₂O.", "ωB97M-V": 9.9, "PBE0-D3(BJ)": 10.3, "r²SCAN-D4": 11.7, "LC-ωPBE-D3(BJ)": 10.0}, {"member": "phosphate, as H₂PO₄⁻", "note": "[Ce(H₂PO₄)₂(H₂O)₆]⁺ + H₂PO₄⁻ ⇌ [Ce(H₂PO₄)₃(H₂O)₆].", "ωB97M-V": 3.9, "PBE0-D3(BJ)": 4.1, "r²SCAN-D4": 4.9, "LC-ωPBE-D3(BJ)": 3.5}], "agreement": {"margin": 0.5, "all methods": {"on_each_member's_sign": {"agree": 5, "disagree": 0}, "on_each_pair's_order": {"agree": 10, "disagree": 0}}, "PBE0-D3(BJ) against ωB97M-V": {"on_each_member's_sign": {"agree": 5, "disagree": 0}, "on_each_pair's_order": {"agree": 10, "disagree": 0}, "mean_difference": 0.4, "mean_absolute_difference_as_percent_of_the_mean_size": 5.7, "mean_absolute_difference_in_changes_between_members_as_percent_of_their_mean_size": 12.6}, "r²SCAN-D4 against ωB97M-V": {"on_each_member's_sign": {"agree": 5, "disagree": 0}, "on_each_pair's_order": {"agree": 10, "disagree": 0}, "mean_difference": 1.08, "mean_absolute_difference_as_percent_of_the_mean_size": 13.9, "mean_absolute_difference_in_changes_between_members_as_percent_of_their_mean_size": 16.7}, "LC-ωPBE-D3(BJ) against ωB97M-V": {"on_each_member's_sign": {"agree": 5, "disagree": 0}, "on_each_pair's_order": {"agree": 10, "disagree": 0}, "mean_difference": 0.24, "mean_absolute_difference_as_percent_of_the_mean_size": 5.1, "mean_absolute_difference_in_changes_between_members_as_percent_of_their_mean_size": 12.2}}}, {"quantity": "the product's shortest bond from the centre to that ligand, in Å", "methods_and_checks": ["B3LYP-D4 in C-PCM water, with no outer waters. Each species' form was chosen by ωB97M-V, allowing for outer waters, and so needn't be its lowest without them, or in another method."], "members": [{"member": "acetate, as C₂H₃O₂⁻", "note": "In [Ce(C₂H₃O₂)₃(H₂O)₄].", "B3LYP-D4": 2.443}, {"member": "fluoride, as F⁻", "note": "In [CeF₃(H₂O)₄].", "B3LYP-D4": 2.227}, {"member": "glycinate, as C₂H₄NO₂⁻", "note": "In [Ce(C₂H₄NO₂)₃(H₂O)₃].", "B3LYP-D4": 2.463}, {"member": "peroxide, as HO₂⁻", "note": "In [Ce(HO₂)₃(H₂O)₃].", "B3LYP-D4": 2.368}, {"member": "phosphate, as H₂PO₄⁻", "note": "In [Ce(H₂PO₄)₃(H₂O)₆].", "B3LYP-D4": 2.454}]}]}